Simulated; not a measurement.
{"formula": "FeVSe2", "space_group": "P-4m2", "property": "magnetic ground state among collinear orders", "method": {"name": "r²SCAN+rVV10", "program": "dft", "known_error": "On metals of V to Ni other than oxides and halides in our tests, it told rightly whether a magnet has a net moment or is an antiferromagnet in 82 of 96, made strong magnets' net moments 14% too large on average, and gave moments to 13 of 22 that have no magnetic order. Its competing phases and elements may have used one too. Put on one zero, their energies agreed within 0.13 meV per atom in nine of ten, but about one magnetic run in fifty ended in another state."}, "notes": ["The moments are spins alone, and a site's is that within a sphere whose radius is about 0.4 of its atom's shortest bond.", "Without a U, r²SCAN+rVV10 can turn an insulating sulfide or selenide with moments into a metal, as r²SCAN did GaV₄S₈ in our tests, though most such metals had no gap in HSE06 either.", "r²SCAN+rVV10 can give a metal moments that are too large, or that the real one lacks, and can choose the wrong order.", "r²SCAN puts the magnetic metals Cr, Fe and Co too low in energy beside many of their compounds, so this crystal's energy above the hull may be too high."], "caution": "Some of these results are doubtful; see the notes after them.", "structure": {"cell": {"a": 3.73, "c": 5.943}, "sites": [["Fe", "1a", 0, 0, 0], ["V", "1b", 0.5, 0.5, 0], ["Se", "2g", 0, 0.5, 0.2695]], "relaxed_in": "r²SCAN+rVV10", "starting_structure": "a calculated one from the Alexandria database"}, "values": {"magnetic_order": "ferrimagnetic", "kind_of_order_is_decided_in_this_method": false, "net_moment_μB_per_formula_unit": 1.0, "magnetisation_T": 0.14, "site_moments_μB": {"Fe": 2.83, "V": -1.61, "Se": 0.06}, "spin_polarisation_at_fermi_level_percent": -100, "whole_band_gap_of_the_insulating_spin_eV": 1.22, "list_of_orders": [{"order": "the ground state's order (spins opposed in all of the Fe–V pairs at 2.64 Å, none of the Fe–Fe pairs at 3.73 Å and none at 5.94 Å)", "energy_meV_per_magnetic_atom": 0}, {"order": "spins opposed in all of the Fe–V pairs at 2.64 Å, none of the Fe–Fe pairs at 3.73 Å and half at 5.94 Å", "energy_meV_per_magnetic_atom": 0.4}, {"order": "spins opposed in all of the Fe–V pairs at 2.64 Å, none of the Fe–Fe pairs at 3.73 Å and all at 5.94 Å", "energy_meV_per_magnetic_atom": 0.9}]}, "ground_state": {"method": "r²SCAN+rVV10", "program": "dft", "energy_above_hull_meV_per_atom": 126}, "notes_on_the_results": {"notes": ["By their coarse meshes of k-points, the list's energies can be several meV off.", "The polarisation is averaged over about 0.1 eV, and is negative since it favours the minority spin.", "The magnetic order is undecided, since the lowest states are too close to rank with confidence. One of them has opposed spins and no net moment, and the values are for another. Spins are opposed in all of the Fe–V pairs at 2.64 Å and in none of the Fe–Fe pairs at 3.73 Å.", "This is the lowest state found from 17 collinear starts. The list's distances and energies, per Fe or V atom, are from rougher runs with fewer k-points, on the structure relaxed from parallel spins. Some spins of a parallel start turned over by themselves, so there is no relaxed parallel state to compare with. The list leaves out further states, from +175 up.", "It is a half-metal, with its gap in the majority spin."]}}